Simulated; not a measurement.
{"material": "amorphous Sb₃₁Ge₈Te₃₁Se₃₀", "family": "selector and phase-change alloys", "design": {"base": "Te", "second": "Ge", "second_percent": 8, "third": "Se", "third_percent": 30, "fourth": "Sb", "fourth_percent": 31}, "nominal_atomic_percent": {"Ge": 8.0, "Sb": 31.0, "Se": 30.0, "Te": 31.0}, "method": "One cell of this glass, which learned potentials quenched from the melt and DFT then relaxed. One cell's values scatter about the glass's. The melts were cooled under a load, which was chosen to bring six trial glasses near their measured densities. So fast a quench leaves more disorder than a real glass has, and the composition may really crystallise or unmix. VASP then calculated the cells in r²SCAN+rVV10 at one k-point, without spin. A cell counts as relaxed if no force is over 0.15 eV/Å. A learned potential proposes how the ions follow a strain or a field, and directions in which it slides are pinned. That can leave one cell's modulus a fifth too high. The moduli are Voigt's averages, an upper bound. Neighbours are counted within 0.4 Å of the sum of their covalent radii but not across four-membered rings, and their means are over the atoms. The mean bond length averages each kind of bond's median. The formation energy is from the elements' crystals and molecules, whose runs had their own cutoff and k-meshes, with no correction. The electrons' responses are plain r²SCAN's. The spectrum is of independent electrons on a finer mesh, with the empty bands raised by HSE06's shift. Tauc's line is fitted where α is 100,000 to 400,000 per cm. The index is at 1550 nm, from that spectrum alone. The index leaves out the defects' absorption, below the Tauc gap or under 0.25 eV in r²SCAN. A nearly gapless cell's index can be a fifth from the others'.", "check_against_measurements": {"summary": "Against measurements on chalcogenide films and glasses, this method's mean error, and its root-mean-square error in a change, were: density 3% low and 4% (32 cases, and 1 with no value); Young's modulus 14% low and 20% (32 cases); index 7% high and 11% (18 cases); dielectric constant κ 4% high and 24% (8 cases, and 2 with no value); Tauc gap 22% low and 29% (27 cases). Over amorphous materials of all sorts, they were 1% high and 2% for 50 bond lengths, and 1% high and 13% for 53 coordination numbers. Between like materials the Tauc gap did no better than predicting no change. There were too few cases to judge dielectric constant κ. No formation energy or thermal conductivity was compared.", "properties": {"density": {"bar": "met", "least_change_taken_as_resolved": "10%"}, "Young's modulus": {"bar": "missed, with an error in a change of 20%, against a bar of 13% and 44% for predicting no change", "least_change_taken_as_resolved": "22%"}, "refractive index": {"bar": "missed, with an error in a change of 11%, against a bar of 3.5% and 22% for predicting no change", "least_change_taken_as_resolved": "13%"}, "mean bond length": {"bar": "missed, with an error in a change of 2.7% among films, against a bar of 2% and 22% for predicting no change", "least_change_taken_as_resolved": "4%"}, "mean coordination number": {"bar": "missed, with an error in a change of 13% (15% among films), against a bar of 10% and 69% for predicting no change", "least_change_taken_as_resolved": "17%"}}, "failed": {"Tauc gap, between like materials": "an error in a change of 29%, against a bar of 9% and 24% for predicting no change"}}, "atoms_in_the_cell": {"Ge": 8, "Sb": 30, "Se": 29, "Te": 30}, "density_g_per_cm3": 5.407, "youngs_modulus_gpa": 18.31, "mean_coordination": 2.742, "mean_bond_length_angstrom": 2.744, "formation_energy_ev_per_atom": -0.096, "bulk_modulus_gpa": 16.012, "shear_modulus_gpa": 6.992, "failures": [], "structure_from_the_learned_potential": {"cubic_cell_side_angstrom": 14.552, "positions_angstrom": {"Ge": [[12.617, 13.495, 0.638], [0.004, 11.163, 13.021], [13.248, 2.371, 5.869], [6.78, 9.946, 10.589], [5.438, 6.429, 13.284], [12.795, 3.636, 9.183], [8.396, 8.427, 7.903], [3.544, 3.276, 13.333]], "Sb": [[5.015, 10.89, 5.041], [3.93, 2.707, 2.318], [11.458, 13.807, 4.139], [11.244, 1.477, 11.217], [4.532, 2.123, 6.061], [9.822, 5.978, 5.742], [7.943, 1.334, 8.338], [14.026, 6.464, 4.228], [8.212, 10.089, 2.875], [9.061, 8.963, 13.938], [9.715, 2.507, 5.056], [4.896, 7.906, 7.973], [5.904, 14.204, 2.529], [1.401, 10.344, 5.553], [0.48, 10.724, 9.307], [11.391, 2.823, 0.784], [4.556, 6.704, 4.114], [14.312, 13.973, 7.153], [2.5, 13.835, 0.251], [12.117, 10.718, 6.632], [4.394, 0.301, 9.704], [8.83, 12.949, 12.166], [1.841, 7.962, 10.817], [7.291, 3.176, 0.324], [10.908, 6.679, 1.821], [0.456, 1.491, 13.546], [11.113, 6.788, 10.365], [3.91, 11.011, 12.655], [5.008, 4.349, 9.354], [13.208, 7.231, 13.574]], "Se": [[10.438, 3.547, 9.468], [6.299, 2.026, 3.599], [9.4, 0.669, 3.3], [2.169, 2.1, 11.66], [3.229, 8.212, 5.796], [1.724, 3.248, 0.481], [13.475, 5.654, 10.263], [3.732, 9.48, 9.771], [8.364, 7.663, 1.859], [2.913, 11.535, 3.685], [13.59, 1.52, 9.908], [5.93, 14.32, 7.614], [3.24, 2.492, 8.486], [13.125, 1.027, 1.671], [10.774, 8.259, 8.002], [13.85, 4.243, 7.183], [0.644, 1.172, 5.288], [12.736, 12.006, 8.87], [3.272, 5.906, 8.169], [7.857, 7.662, 5.708], [11.045, 12.343, 1.946], [11.998, 3.433, 4.161], [8.092, 11.196, 0.475], [10.106, 12.216, 5.714], [6.777, 12.786, 4.519], [4.154, 11.866, 0.553], [11.73, 0.81, 6.792], [5.698, 9.454, 2.98], [13.911, 12.21, 5.166]], "Te": [[0.32, 12.137, 1.093], [6.072, 8.902, 13.6], [2.941, 4.201, 4.676], [12.707, 8.943, 11.309], [9.764, 13.872, 9.625], [11.992, 9.165, 0.699], [1.81, 12.9, 11.917], [9.331, 1.385, 13.908], [7.354, 6.891, 9.758], [11.519, 7.878, 4.454], [6.541, 3.911, 6.903], [2.776, 7.163, 2.002], [5.085, 5.443, 1.116], [7.352, 10.754, 7.983], [10.621, 5.928, 13.376], [1.724, 8.991, 13.485], [3.325, 5.716, 11.91], [14.488, 8.578, 7.594], [7.408, 4.874, 12.57], [12.948, 3.421, 13.043], [2.289, 12.413, 7.769], [0.53, 8.834, 3.129], [12.151, 13.377, 12.645], [5.306, 1.264, 14.136], [8.708, 4.697, 3.451], [6.03, 12.581, 11.308], [3.121, 0.069, 3.173], [6.609, 1.774, 10.789], [9.433, 10.333, 11.283], [13.73, 5.348, 1.681]]}}, "structure_relaxed_by_dft": {"cubic_cell_side_angstrom": 14.704, "positions_angstrom": {"Ge": [[12.764, 13.793, 0.592], [14.682, 11.297, 13.062], [13.399, 2.306, 5.895], [6.982, 10.033, 10.74], [5.427, 6.588, 13.458], [12.919, 3.649, 9.223], [8.425, 8.385, 8.027], [3.639, 3.367, 13.448]], "Sb": [[5.023, 10.971, 5.079], [3.957, 2.715, 2.339], [11.622, 13.999, 4.118], [11.345, 1.567, 11.387], [4.572, 2.129, 6.062], [9.944, 6.018, 5.818], [8.033, 1.361, 8.455], [14.207, 6.55, 4.314], [8.29, 10.025, 2.996], [9.15, 8.985, 14.102], [9.851, 2.499, 5.231], [4.84, 7.95, 8.07], [6.011, 14.351, 2.59], [1.434, 10.38, 5.588], [0.398, 10.866, 9.345], [11.663, 3.03, 0.849], [4.661, 6.795, 4.126], [14.527, 14.026, 7.063], [2.475, 13.963, 0.111], [12.21, 10.838, 6.638], [4.489, 0.37, 9.757], [8.701, 13.255, 12.331], [1.875, 8.11, 10.882], [7.448, 3.319, 0.389], [11.058, 6.682, 1.904], [0.535, 1.538, 13.672], [11.198, 6.755, 10.443], [3.986, 11.101, 12.785], [4.939, 4.385, 9.419], [13.342, 7.273, 13.69]], "Se": [[10.568, 3.686, 9.424], [6.352, 2.022, 3.683], [9.504, 0.685, 3.453], [2.277, 2.141, 11.797], [3.231, 8.208, 5.832], [1.802, 3.316, 0.469], [13.581, 5.712, 10.252], [3.766, 9.631, 9.825], [8.487, 7.657, 1.892], [2.964, 11.688, 3.728], [13.649, 1.543, 10.067], [6.062, 14.476, 7.7], [3.262, 2.451, 8.517], [13.408, 1.135, 1.631], [10.799, 8.378, 8.289], [14.123, 4.112, 7.256], [0.599, 1.071, 5.183], [12.846, 12.174, 8.855], [3.159, 6.01, 8.359], [8.001, 7.715, 5.759], [11.135, 12.663, 1.841], [12.096, 3.46, 4.261], [8.326, 11.169, 0.604], [10.277, 12.333, 5.631], [6.798, 12.836, 4.573], [4.245, 12.09, 0.466], [11.874, 0.784, 6.85], [5.727, 9.449, 3.047], [14.021, 12.19, 5.143]], "Te": [[0.251, 12.301, 1.014], [6.092, 9.041, 13.879], [2.996, 4.203, 4.744], [12.746, 8.94, 11.437], [9.82, 14.074, 9.816], [12.05, 9.167, 0.704], [1.825, 13.069, 12.023], [9.492, 1.535, 14.24], [7.354, 6.713, 9.748], [11.689, 7.916, 4.558], [6.512, 3.978, 7.013], [2.835, 7.191, 2.032], [5.072, 5.558, 1.133], [7.432, 10.745, 8.121], [10.786, 5.849, 13.644], [1.678, 9.162, 13.587], [3.303, 5.862, 12.082], [14.631, 8.69, 7.658], [7.472, 5.063, 12.807], [13.149, 3.469, 13.168], [2.276, 12.561, 7.834], [0.503, 8.934, 3.191], [12.208, 13.656, 12.762], [5.462, 1.387, 14.376], [8.831, 4.698, 3.562], [6.057, 12.623, 11.242], [3.187, 0.025, 3.103], [6.681, 1.851, 10.908], [9.612, 10.672, 11.642], [13.928, 5.442, 1.756]]}}, "run_times": ["melt and quench on a learned NEP in LAMMPS, and an anneal on PET-MAD-S 1.6, 6 runs (97 to 103 atoms): 712 to 796 s each on 4 vCPUs (Intel Xeon).", "r²SCAN+rVV10 relaxation in VASP, 6 runs (97 to 103 atoms): 433 to 1,764 s each on 16 vCPUs (AMD EPYC, Intel Xeon).", "r²SCAN response to a field in VASP, 3 runs (97 to 103 atoms): 1,430 to 3,193 s each on 16 vCPUs (AMD EPYC, Intel Xeon).", "r²SCAN+rVV10 force constants in VASP, 3 runs (97 to 103 atoms): 511 to 898 s each on 16 vCPUs (AMD EPYC, Intel Xeon).", "r²SCAN+rVV10 elastic constants in VASP, 6 runs (97 to 103 atoms): 953 to 1,574 s each on 16 vCPUs (AMD EPYC, Intel Xeon).", "HSE06 levels in VASP, 4 runs (97 to 103 atoms): 169 to 323 s each on 16 vCPUs (AMD EPYC, Intel Xeon).", "r²SCAN optical spectrum in VASP, 4 runs (97 to 103 atoms): 345 to 745 s each on 16 vCPUs (Intel Xeon).", "r²SCAN response to a field in VASP, with no result: 137 s on 16 vCPUs (AMD EPYC)."]}